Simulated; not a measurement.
{"formula": "KPO3", "space_group": "P2_1/c", "property": "refractive index and optical absorption", "method": {"name": "r²SCAN by independent particles, moved to HSE06's gap, without excitons, local fields, phonons or spin–orbit coupling", "program": "dft", "known_error": "In our tests on 54 crystals with direct gaps over 1.2 eV, it missed the refractive index measured below the gap by 3% on average, while Abbe numbers were about a quarter too high, and absorption near the edge was often only half the measured."}, "notes": ["The onsets share the error of HSE06's gap. In our tests on 19 crystals other than halides to which it gave over 6 eV, HSE06 missed the measured gap, mostly an edge of absorption, by 0.65 eV on average, and was usually too narrow.", "The remaining notes are on the crystal's structure and ground state.", "The gap in r²SCAN is typically 20 to 30% too narrow, by our tests."], "structure": {"cell": {"a": 11.297, "b": 4.558, "c": 14.083, "beta": 116.81}, "sites": [["K", "4e", 0.0663, 0.2099, 0.3599], ["K", "4e", 0.3942, 0.7384, 0.0657], ["P", "4e", 0.2153, 0.1886, 0.1629], ["P", "4e", 0.3117, 0.6863, 0.3088], ["O", "4e", 0.0818, 0.212, 0.1585], ["O", "4e", 0.1997, 0.7072, 0.3369], ["O", "4e", 0.2367, 0.2395, 0.569], ["O", "4e", 0.2757, 0.6373, 0.6991], ["O", "4e", 0.3228, 0.1368, 0.767], ["O", "4e", 0.4477, 0.7401, 0.8908]], "relaxed_in": "r²SCAN", "starting_structure": "a calculated one from the Materials Project"}, "values": {"refractive_index_at_long_wavelengths": 1.5, "electronic_permittivity": 2.25, "refractive_index_at_589_nm": 1.51, "refractive_index_at_589_nm_by_polarisation": {"along b": 1.49, "at 42° from c": 1.51, "at 16° from a": 1.52}, "birefringence_at_long_wavelengths": 0.029, "birefringence_at_589_nm": 0.03, "abbe_number": 82, "onset_of_direct_absorption_at_1_per_μm_eV": 8.02, "onset_above_band_gap_eV": 1.01, "onset_of_direct_absorption_at_10_per_μm_eV": 8.93, "direct_absorption_at_589_nm_per_μm": 0, "efficiency_of_an_ideal_solar_cell_0.5_μm_thick_by_direct_absorption_percent": 0.0}, "measured": ["Measured on KPO3 (amorphous): refractive index 1.474 (at 546.1 nm).", "Measured on KPO3 (phase not stated): refractive index 1.465 (at 589 nm, in the basal plane)."], "ground_state": {"method": "r²SCAN", "program": "dft", "energy_above_hull_meV_per_atom": 0, "magnetic_order": "none"}, "notes_on_the_results": {"notes": ["Every transition is moved up by 1.13 eV, which makes the least direct gap 7.01 eV, as in HSE06. That is also its band gap.", "The transition across r²SCAN's least direct gap, at Γ, is weak: its Kane energy 2|p|²/m is 0.16 eV, as a mean over polarisations. That is summed over the 2 transitions within about 0.03 eV of the lowest. The first transition at that point whose mean Kane energy is 1 eV or more lies 1.10 eV higher.", "Direct absorption that is under 1 per μm, but can still matter in a thick piece, begins at the least direct gap of 7.01 eV.", "Some polarisation reaches 1 per μm at 7.47 eV, and at 8.26 eV all of them do, a spread of 0.79 eV. The first polarisation lies at 9° from a and the last at 46° from c, 79° apart.", "Up to 14 eV, the mean ε₂, smoothed by 0.1 eV, has peaks of 2.6 at 11.2 eV and 2.2 at 13.3 eV."]}, "run_times": {"this_property": ["HSE06 single point with band energies (40 atoms, 12 k-points, bands at 6 k-points): 29 s on 32 vCPUs (AMD EPYC).", "r²SCAN single point with independent-particle optics (40 atoms, 32 k-points, 16-point k-mesh for the optics, 269 bands, k·p interpolation between the k-points): 52 s on 16 vCPUs (AMD EPYC).", "r²SCAN single point with independent-particle optics (40 atoms, 32 k-points, 1 k-point for the optics, 89 empty bands): 29 s on 16 vCPUs (AMD EPYC).", "Together these used 37 vCPU-minutes."]}}